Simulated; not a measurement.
{"formula": "CaMg2Bi2", "space_group": "P-3m1", "property": "relaxed structure and ground state", "method": {"name": "PBE0", "program": "dft", "in_general": "The crystal is relaxed with density functional theory in a plane-wave PAW code, using PBE0, a hybrid functional with a quarter of exact exchange, with spin. DFT starts from a learned potential's guess (PET-MAD or PET-OMat) where that lies near the starting structure, and from the starting structure too where the guess goes far. A few collinear magnetic orders are tried wherever a moment survives, and the relaxation keeps the starting symmetry unless such an order lowers it. All this is at 0 K, for perfectly ordered crystals, without zero-point energy, spin–orbit coupling, a Hubbard U or long-range dispersion forces. Here r²SCAN relaxes each crystal first and searches its magnetic orders. PBE0 then relaxes it again on a coarser k-mesh, and its energy is corrected to the usual mesh by the change that r²SCAN shows between the two. In HSE06, where we tested it, that leaves an error of about 2 meV per atom in an insulator, and up to 20 in a metal. Where both functionals give a crystal no moments and a gap of over 0.15 eV, and r²SCAN shows that the coarser mesh displaces its structure, that is corrected in the same way.", "caveats": ["Spin–orbit coupling, which is left out, may narrow or close this gap. In our tests on 266 insulators with bismuth, pooled over methods from PBE and r²SCAN to hybrids and G₀W₀, it took 0.45 eV off the gap in the median, and up to 1.7."]}, "structure": {"cell": {"a": 4.754, "c": 7.697}, "sites": [["Ca", "1a", 0, 0, 0], ["Mg", "2d", "1/3", "2/3", 0.3717], ["Bi", "2d", "1/3", "2/3", 0.758]], "relaxed_in": "PBE0", "starting_structure": "a measured one from the Crystallography Open Database", "before_relaxation": {"space_group": "P-3m1", "cell": {"a": 4.724, "c": 7.651}, "sites": [["Ca", "1a", 0, 0, 0], ["Mg", "2d", "1/3", "2/3", 0.3699], ["Bi", "2d", "1/3", "2/3", 0.7587]]}}, "values": {"volume_Å3_per_atom": 30.12, "density_g_per_cm3": 5.59, "formation_energy_eV_per_atom": -0.697, "band_gap_eV": 1.58, "least_direct_gap_eV": 1.58, "magnetic_order": "none"}, "measured": ["Measured at 173 K: a = 4.724 Å and c = 7.651 Å (May et al., Inorganic Chemistry, 2011; COD 4326718). The relaxed volume is 1.9% larger. In the measured cell, the relaxed fractional coordinates put every atom within 0.02 Å of its measured place."], "notes_on_the_results": {"notes": ["Relaxed CaMg₂Bi₂: space group P-3m1, 5 atoms in the primitive cell, 30.12 Å³ per atom, 5.59 g/cm³", "Neighbours: Ca has 6 Bi at 3.32 Å [octahedron]. Mg has 4 Bi (3 at 2.92 and 1 at 2.97 Å) and 3 Mg at 3.38 Å. Bi has 4 Mg (3 at 2.92 and 1 at 2.97 Å) and 3 Ca at 3.32 Å. The shortest Ca–Mg distance is 3.96 Å.", "Formation energy: −0.697 eV per atom, from fcc Ca (space group Fm-3m), hcp Mg (space group P6_3/mmc) and rhombohedral Bi (space group R-3m).", "Magnetism: no moments.", "r²SCAN had relaxed the crystal to 30.12 Å³ per atom.", "Band gap (PBE0): 1.58 eV, direct, at Γ. Spin–orbit coupling, which is left out, may narrow or close this gap. In our tests on 266 insulators with bismuth, pooled over methods from PBE and r²SCAN to hybrids and G₀W₀, it took 0.45 eV off the gap in the median, and up to 1.7. On this structure r²SCAN's gap is 1.10 eV, from Γ to M, and its least direct gap is 1.13 eV."]}, "run_times": {"this_calculation": ["r²SCAN single point, 4 runs (5 atoms): from 5 s (75 k-points, spin-polarised) to 8 s (288 k-points) on 4 vCPUs (Intel Xeon), summing to 26 s.", "r²SCAN relaxation (5 atoms, 75 k-points, 4 steps): 6 s on 4 vCPUs (Intel Xeon).", "PBE0 relaxation (5 atoms, 36 k-points, 2 steps): 10 s on 16 vCPUs (AMD EPYC).", "r²SCAN single point with band energies, 2 runs (5 atoms, 75 k-points): 6 s (bands at 25 k-points) and 8 s (bands at 68 k-points) on 4 vCPUs (Intel Xeon).", "PBE0 single point (5 atoms, 144 k-points): 16 s on 16 vCPUs (Intel Xeon).", "Together these used 10 vCPU-minutes."]}}